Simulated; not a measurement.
{"formula": "MgSc2HfO6", "space_group": "R3", "property": "band gap under pressure", "method": {"name": "r²SCAN, from cells of slightly less and more volume with the shape and atoms relaxed, at 0 K", "program": "dft", "known_error": "In our tests of r²SCAN on nine mostly stiff crystals without moments, the gap's dE/d ln V was on average 1.0 eV from the measured one and its dE/dP 7 meV per GPa, though a soft crystal's error per GPa can be many times that."}, "notes": ["The slopes leave out spin–orbit coupling, which can change them.", "The remaining notes are on the crystal's structure and ground state.", "The gap in r²SCAN is typically 20 to 30% too narrow, by our tests."], "caution": "Some of these results are doubtful; see the notes after them.", "values": {"gap_slope_with_pressure_meV_per_GPa": null, "gap_slope_with_log_volume_eV": null, "least_direct_gap_slope_with_log_volume_eV": -2.37, "hydrostatic_bulk_modulus_GPa": 174}, "structure": {"cell": {"a": 5.311, "c": 14.216}, "sites": [["Mg", "3a", 0, 0, 0], ["Sc", "3a", 0, 0, 0.2129], ["Sc", "3a", 0, 0, 0.7102], ["Hf", "3a", 0, 0, 0.5005], ["O", "9b", 0.0061, 0.3057, 0.1057], ["O", "9b", 0.0371, 0.6669, 0.2709]], "relaxed_in": "r²SCAN", "starting_structure": "a calculated one from the Alexandria database"}, "ground_state": {"method": "r²SCAN", "program": "dft", "energy_above_hull_meV_per_atom": 49, "band_gap_eV": 5.13, "band_gap_with_spin_orbit_eV": 5.09, "magnetic_order": "none"}, "notes_on_the_results": {"notes": ["With 2% less and more volume (steps of 0.02 in ln V), and the shape and atoms relaxed, the pressure changes by +3.61 and −3.33 GPa, which is a bulk modulus of 174 GPa. Each 1% of volume changes a by 0.28% and c by 0.44%.", "The r²SCAN gap changes by +37 meV when squeezed and by −48 meV when stretched. Those make no single slope, as the top of the valence bands moves to another k-point when squeezed. The squeezed side alone gives a dE/d ln V of −1.84 eV and the stretched side −2.40, and neither counts as a result.", "The least direct gap changes by +46 meV when squeezed and by −49 meV when stretched, so its dE/d ln V is −2.37 eV and its dE/dP is 13.6 meV per GPa."]}, "run_times": {"this_property": ["r²SCAN relaxation in a fixed cell, 5 runs (10 atoms, 7×7×7 k-mesh): from 9 s (1 step) to 15 s (5 steps) on 16 vCPUs (AMD EPYC), summing to 63 s.", "r²SCAN single point with band energies, 3 runs (10 atoms, 98 k-points): from 11 s (bands at 54 k-points) to 13 s (bands at 55 k-points) on 4 vCPUs (AMD EPYC), summing to 37 s.", "Together these used 19 vCPU-minutes."]}}